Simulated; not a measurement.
{"formula": "Ir2FeGa", "space_group": "I4/mmm", "property": "plasma frequency and Fermi velocity", "method": {"name": "r²SCAN", "program": "The DFT code and BoltzTraP2 26.3.1", "known_error": "In our tests on 28 metals, its plasma frequencies missed the measured ones by 13% in the median and were mostly too high, most of all in the magnets Fe and FeSn, at 1.7 and 2.6 times the measured."}, "notes": ["BoltzTraP2 interpolated the bands from 349 irreducible k-points. The sums over the Fermi surface are at 300 K, without spin–orbit coupling. The plasma frequency is Drude's, unscreened. All electrons are taken to have one mean free path λ, which isn't calculated. Correlations that make electrons heavier are left out.", "These are the figures of the magnetic order that is given, and can change much with that order.", "The remaining notes are on the crystal's structure and ground state.", "r²SCAN can give a metal moments that are too large, or that the real one lacks, and can choose the wrong order."], "structure": {"cell": {"a": 4.204, "c": 6.205}, "sites": [["Ir", "4d", 0, 0.5, 0.25], ["Fe", "2a", 0, 0, 0], ["Ga", "2b", 0, 0, 0.5]], "relaxed_in": "r²SCAN", "starting_structure": "a calculated one from the Open Quantum Materials Database"}, "values": {"plasma_frequency_eV": 4.69, "rms_fermi_velocity_1e5_m_per_s": 5.19, "resistivity_times_mean_free_path_1e-16_ohm_m2": 16.6, "lowest_plasma_frequency_eV": 4.38, "highest_plasma_frequency_eV": 5.26, "resistivity_times_mean_free_path_along_best_axis_1e-16_ohm_m2": 13.0, "resistivity_times_mean_free_path_along_worst_axis_1e-16_ohm_m2": 19.3, "spin_polarisation_of_current_percent": 80}, "ground_state": {"method": "r²SCAN", "program": "dft", "energy_above_hull_meV_per_atom": 0, "magnetic_order": "ferromagnetic"}, "notes_on_the_results": {"notes": ["The plasma frequency is 4.38 eV in the ab plane and 5.26 along c, with a root mean square of 4.69.", "The resistivity times λ is 19.3 × 10⁻¹⁶ Ω m² in the ab plane and 13.0 along c, with a harmonic mean of 16.6.", "The mean plasma frequency is 4.46 eV for the majority spin and 1.47 eV for the minority spin, which add in squares. In these sums the two spins have 0.12 and 0.31 states per eV and atom, with root-mean-square velocities of 9.46 and 1.91 × 10⁵ m/s. With one relaxation time, the current's spin polarisation is 80%, in favour of the majority spin."]}, "run_times": {"this_property": ["r²SCAN single point with band energies, 3 runs (4 atoms, 16×16×16 k-mesh, spin-polarised): from 9 s (bands at 126 k-points) to 19 s (bands at 349 k-points) on 16 vCPUs, summing to 41 s.", "BoltzTraP2, band interpolation and Boltzmann transport, 2 runs (4 atoms, 10 bands): 19 s (126 irreducible k-points) and 22 s (349 irreducible k-points) on 4 vCPUs (Intel Xeon).", "Together these used 14 vCPU-minutes."]}}